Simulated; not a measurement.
{"film": "amorphous In–Al oxide (In:Al = 2:1)", "defect": "an oxygen vacancy", "series": "Oxygen vacancies in amorphous In–Al oxide (In:Al = 2:1), from site to site", "method": "Plane-wave PAW DFT in our DFT code, at the one k-point (¼, ¼, ¼) and at the film's own fixed lattice. r²SCAN found the structures, with the middle of a smooth cutoff at 330 eV in the searches and then at 540 eV. HSE06, DD-PBE0 and HISS are single points at those structures, at 510 eV. DD-PBE0 has 1/ε∞ = 0.284 of exact exchange, by the film's calculated ε∞, and HISS is a double range-separated hybrid. An even number of electrons was relaxed without spin, and then tested for a lower magnetic state in r²SCAN, but in the hybrids only at saddles with a narrow gap. \"HSE06, relaxed\" is no single point, but has each structure converged again in HSE06. At each charge DFT relaxed starting structures about the site, and for a full shell that stayed there a learned potential proposed more. The lowest form at the site was taken, which needn't be the lowest in the cell. Where hops were searched, it then settled, step by step, into any lower minimum that it reaches with its electrons kept, either over less than 0.2 eV or, if that minimum is no hop away, by a way no higher than its lowest hop. Values are for the settled form unless they say otherwise. A vacancy lies at that O site of the perfect film which is left over when all O are matched to those by the least movement, so it can move while trapped electrons stay on some of the same metals. An ionised one often settles at another site, and its main level then includes that move. Annealing, which wasn't done, would let an ionised one find lower sites and the glass close up further about it, and so raise its levels. Where no other start held two electrons, some moved metals or an O by 1 to 3 Å to make room for them, and how fast such a form arises is unknown. A formation energy has the Fermi level at the conduction edge, counts O from ½O₂ and H from ½H₂ at rest, and has Kumagai and Oba's correction for a charge's images. A level (q/q′) is the Fermi level at which those charges tie. Levels are counted from the same method's conduction edge in the perfect cell, with its atoms at rest, so a negative one is in the gap and a positive one in the band. That edge is at Γ, from a 2×2×2 mesh. Electrons that spread over more than a quarter of the atoms are the band's, and give no value. Atoms' shares and charges, lengths and harmonic wavenumbers are r²SCAN's. A free energy adds the ideal gas and three modes for each atom that comes or goes, and no other change in the film's vibrations or edges. To see whether the glass itself had relaxed, each full shell's form was undone, with any missing O put back in the best of up to 25 holes. A form one hop away wasn't, and may include such a gain. It's the end of one of the lowest few hops, and others may end lower. A metal counts as bonded to O and to H within 2.65 and 2.45 Å for In and 2.35 and 2.2 Å for Al. A bond to O is broken or made if it passes that by 0.15 Å on both sides. Coordinates are in Å from the O, the vacant site, the H or the middle of two H.", "film's_making": "The film is modelled by 6 cubic and periodic cells of 150 atoms, with no surface and no hydrogen of their own. They're fully oxidised (In at +3, Al at +3), so no cation dopes them, and they have no carriers. A learned potential cooled each from a melt, at 30 K/ps from 1,900 to 700 K, at no pressure. Its cations began mixed at random, and cells so small can't show whether they would separate. r²SCAN relaxed the cells to zero pressure, though a cube keeps a shear stress, mostly of 1 to 2 GPa, and aged them: it put a vacancy (neutral, and +2) or a proton at each O, or a hydride beside each metal atom, relaxed, undid that and relaxed again, and kept forms that were over 0.04 eV lower with no O–O or metal–metal bond. A wider search can still find lower ones. A sputtered or ALD film isn't made so, and its structure may differ.", "known_errors": "A random sample of defects was repeated, across some tens of amorphous oxides of In or Sn with various other cations. At the same structures, 34 r²SCAN levels differed in VASP by 0.03 eV, and 70 formation energies by 0.05 (root mean squares; 2 and 4% of the gap). From each method's conduction edge, 136 levels lay on average 0.53 eV higher in r²SCAN than in the RPA with G₀W₀'s edge, and 0.38 higher in HSE06 (20 and 14% of G₀W₀'s gap). DD-PBE0's and HISS's differed from the RPA's by 2 and 4% of it (root mean squares), though their gaps are 19 and 23% wider. None of those was a one-electron level, or that of a hydroxyl's own search. The following tests are of the same methods in amorphous In–Ga–Zn oxides, and not in this film. At 34 sites r²SCAN's search was repeated with twice the effort and another seed. Of their 60 forms, 49 kept their energy within 0.05 eV. Seven came out lower, by up to 0.4 eV (about 30% of r²SCAN's gap), and four higher, by up to 0.75. Forms in five compositions were relaxed again in cells eight times as large, in r²SCAN at the lower cutoff and with no new search. Some bare vacancies then gave their electrons to the band, and fell by 0.4 to 1.5 eV (30% of r²SCAN's gap or more), so the small cell can hold forms that a film wouldn't. They were all three neutral ones whose filled level lay within 0.3 eV of the conduction edge, three of 13 from there to 0.7, and seven of nine at +1 within 0.6, but none of 13 deeper forms. With electrons kept at the defect, 39 levels moved by 0.05 eV (root mean square; 4% of that gap), and 81 formation energies by 0.06, but 20 others, in which more than five atoms move over 0.5 Å, by 0.18 (15%). Where the ionised vacancy barely stays at its site, how far it settles depends on the search. ", "lab_check": "Nothing that this method gives for defects in this film has been checked against measurements. Against six measured amorphous oxides with Sn or Mg, HSE06's gaps were on average 31% too narrow, and HISS's and DD-PBE0's 12 and 15% off (root mean squares). What follows is of the same method in oxides of In, Ga and Zn alone. We found no measured thermodynamic level or formation energy of this defect in an amorphous film, so those and their trends with composition are unchecked. In crystalline ZnO, each method makes the vacancy deep, with no stable +1 charge, as is observed. Its filled level's depth there was 32% (1.0 eV) less than its absorption peak's energy in HSE06, which misses our bar of 0.8 eV, and 9 to 11% less in DD-PBE0 and HISS. With no bar set, 53 neutral vacancies' filled levels in amorphous InGaZnO₄ were compared with the mean optical depths of states in two sorts of transistor, which were put down to vacancies only by comparison with DFT. On average HSE06's were 17 and 31% too shallow, DD-PBE0's 36 and 13% too deep, and HISS's within 15%. HSE06's gap of amorphous InGaZnO₄ is 21% under measured ones, and DD-PBE0's and HISS's are 8 to 9% over.", "cell": {"atoms": "In40 Al20 O90", "side_Å": 12.43, "film's_density_g/cm³": 5.73}, "site": "cell 3, site 121 (In4), an O that was chosen at random, apart from its cell's others", "that_O_in_the_perfect_film": {"its_metals_(and_how_many_O_each_has)": "In at 2.12 Å (4 O), In at 2.26 Å (5 O), In at 2.35 Å (6 O), In at 2.40 Å (6 O)", "Bader_charge_e": -1.27, "electron's_potential_energy_over_the_mean_at_O_eV": -0.52, "atoms_within_3.5_Å_xyz": "O 0.00 0.00 0.00; In -1.89 0.87 -0.39; In 0.57 -0.10 2.19; In 0.19 -1.91 -1.36; In 1.62 1.20 -1.30; O 1.37 -0.57 -2.48; O 0.56 2.08 2.08; O 2.98 -0.43 -0.41; O 1.49 -2.74 0.13; O -2.15 1.32 1.89; O -3.14 -0.67 -0.95; O 2.24 -1.28 2.15; O -1.44 0.61 -3.02; O 2.68 2.14 0.29"}, "cell's_gap_eV": {"r²SCAN": 1.65, "HSE06": 2.64, "DD-PBE0": 3.66, "HISS": 3.54, "HSE06, relaxed": 2.7}, "calculated_static_permittivity_in_the_correction": 13.7, "charges": [{"charge": "+2", "starting_structures": "30, of which 4 went to another place or bonding", "film's_change": {"furthest_move": "O by 1.93 Å", "move_over_0.5_Å": "4 O", "bonds_broken": "2 In–O and 1 Al–O", "bonds_made": "3 In–O"}, "atoms_within_3.5_Å_xyz": "O -0.32 2.08 -0.40; In -1.91 0.86 -0.64; O 0.84 -0.33 -2.15; In -0.14 -2.04 -1.40; In 1.62 1.41 -1.31; O -2.19 -1.15 -0.94; In 0.65 0.00 2.62; O 1.25 -2.56 0.19; O 2.89 -0.36 -0.43; O -2.08 1.18 1.94; O 0.67 2.08 2.26; O 2.24 -1.17 2.20; Al 2.93 -1.76 0.67", "formation_energy_eV": {"r²SCAN": 4.11, "HSE06": 3.97, "DD-PBE0": 4.83, "HISS": 4.77, "HSE06, relaxed": 4.02}, "of_which_the_images'_correction_in_r²SCAN_eV": 0.32, "a_lower_form_one_hop_away": {"hop": "the vacancy moves", "barrier_in_r²SCAN_eV": 0.48, "formation_energy_eV": {"r²SCAN": 3.14, "HSE06": 3.04, "DD-PBE0": 3.91, "HISS": 3.82, "HSE06, relaxed": 3.1}}}, {"charge": "+1", "starting_structures": "4, of which 3 gave electrons to the conduction band", "trapped_electrons": {"of_the_highest_filled_level": "In with 4 O has 23% (and gains 0.37 e), In with 4 O has 7% (and gains 0.13 e)", "closest_of_those_metals": "In–In at 4.15 Å, against 3.69 in the perfect film"}, "film's_change": {"furthest_move": "O by 1.23 Å", "move_over_0.5_Å": "1 O and 1 In", "bonds_broken": "2 In–O", "bonds_made": "1 In–O"}, "trapped_electrons'_Kohn–Sham_level_eV": {"r²SCAN": -0.48, "HSE06": -0.84, "DD-PBE0": -1.7, "HISS": -1.22}, "formation_energy_eV": {"r²SCAN": 4.23, "HSE06": 3.94, "DD-PBE0": 4.4, "HISS": 4.52}, "of_which_the_images'_correction_in_r²SCAN_eV": 0.1}, {"charge": "0", "starting_structures": "30", "trapped_electrons": {"of_the_highest_filled_level": "In with 3 O has 29% (and gains 0.89 e), In with 5 O has 5% (and gains 0.15 e)", "closest_of_those_metals": "In–In at 3.22 Å, against 3.60 in the perfect film"}, "film's_change": {"furthest_move": "In by 0.58 Å", "move_over_0.5_Å": "1 In", "bonds_broken": "1 In–O"}, "atoms_within_3.5_Å_xyz": "In -1.47 0.67 -0.76; In 0.18 -2.01 -1.44; In 0.59 -0.04 2.44; In 1.73 1.31 -1.39; O 1.31 -0.52 -2.42; O 0.55 2.07 2.10; O 2.97 -0.40 -0.43; O 1.42 -2.67 0.16; O -2.18 1.33 2.10; O 2.23 -1.20 2.15; O 2.68 2.15 0.29; O -3.24 -0.51 -1.09; O -1.44 0.60 -3.09", "trapped_electrons'_Kohn–Sham_level_eV": {"r²SCAN": -1.02, "HSE06": -1.53, "DD-PBE0": -2.43, "HISS": -2.03, "HSE06, relaxed": -1.5}, "formation_energy_eV": {"r²SCAN": 3.68, "HSE06": 3.32, "DD-PBE0": 3.36, "HISS": 3.61, "HSE06, relaxed": 3.29}}], "level_(+2/0)_from_the_conduction_edge_eV": {"r²SCAN": -0.22, "HSE06": -0.32, "DD-PBE0": -0.74, "HISS": -0.58, "HSE06, relaxed": -0.37}, "that_level_with_the_lower_forms_one_hop_away_eV": {"r²SCAN": 0.27, "HSE06": 0.14, "DD-PBE0": -0.27, "HISS": -0.11, "HSE06, relaxed": 0.1}, "stable_charge_at_the_conduction_edge,_before_any_hop": {"r²SCAN": "0", "HSE06": "0", "DD-PBE0": "0", "HISS": "0", "HSE06, relaxed": "0"}, "those_methods_agree_on_it": true, "levels_with_every_charge_at_the_chosen_site_eV": {"(+2/+1)": {"r²SCAN": 0.12, "HSE06": -0.02, "DD-PBE0": -0.43, "HISS": -0.25}, "(+1/0)": {"r²SCAN": -0.55, "HSE06": -0.62, "DD-PBE0": -1.04, "HISS": -0.91}}, "correlation_energy_U_there,_the_second_electron's_level_less_the_first's_eV": {"r²SCAN": -0.67, "HSE06": -0.6, "DD-PBE0": -0.61, "HISS": -0.65}, "notes": ["At charge +2, the film doesn't go back once the defect is undone, but in r²SCAN stays 0.24 eV over where it began.", "At charge +1, in r²SCAN, the highest filled level lies over the conduction edge or within 0.6 eV of it, so in a larger cell the band may take its electrons.", "At charge +1, relaxing in HSE06 led to another structure, with a move of 0.6 Å, so that has no value.", "In r²SCAN, HSE06 and relaxed HSE06, the other charge is the stable one after that hop."], "note_on_the_runs": "A run of rough relaxations has up to four, with the time of all and the steps of the longest.", "run_times": ["rough r²SCAN relaxations of a search, in our DFT code, 29 runs (149 to 150 atoms): 43 to 896 s each on 4 vCPUs (AMD EPYC, Intel Xeon).", "relaxations with a learned potential, and not DFT, 2 runs (149 atoms): 4 to 5 s each on one shared H100.", "r²SCAN relaxation and single point, in our DFT code, 5 runs (149 to 150 atoms): 117 to 439 s each on 8 vCPUs (AMD EPYC).", "single points in HSE06, DD-PBE0, HISS, with the search for lower states, in our DFT code, 4 runs (149 to 150 atoms): 503 to 6,917 s each on 16 vCPUs (AMD EPYC, Intel Xeon).", "HSE06 relaxation and single point, in our DFT code, 4 runs (149 to 150 atoms): 321 to 1,365 s each on 16 vCPUs (AMD EPYC, Intel Xeon).", "the molecule O₂ in each method, in our DFT code (2 atoms): 44 s on one H200.", "r²SCAN force constants by finite differences, in our DFT code (150 atoms): 217 s on 8 vCPUs (Intel Xeon).", "single points in r²SCAN, HSE06, DD-PBE0, HISS, with the search for lower states, in our DFT code (150 atoms): 4,718 s on 32 vCPUs (Intel Xeon).", "single points in HSE06, with the search for lower states, in our DFT code (150 atoms): 31 s on one H100."]}